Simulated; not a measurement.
{"formula": "Ca3Mo2O7", "space_group": "Cc", "property": "spontaneous polarisation and its reversal", "method": {"name": "r²SCAN+U (U = 2.7 eV on Mo), by the Berry phase along a path from a relaxed non-polar structure, at 0 K", "program": "The DFT code, with our own scripts for that structure, the path, the branch and the barrier", "known_error": "In our tests on 22 ferroelectric phases, the polarisation at 0 K was typically 28% from the one measured at finite temperature and usually too high, by half or more in all five with barriers under 5 meV per atom. At worst it was 6.6 times the measured one in SrBi₂Ta₂O₉ and 3.5 times in Sn₂P₂S₆, or 1.9 and 2.3 times other published values, which we took up only after seeing those misses. No measurement tests the barrier or the field."}, "notes": ["Those differ slightly, which adds to the error of any difference between the runs, and can by itself fail a check.", "The polarisation is the change from the reference, a non-polar structure halfway to the reversed crystal, on the one branch that the Berry phase follows over 11 points of a path from there to the crystal, which are interpolated and not relaxed. It is the charge that this route carries, and one that moves other atoms, or turns whole molecules, can give another size or the opposite sign.", "The components add as vectors along the cell's oblique axes, and so aren't projections.", "The remaining notes are on the crystal's structure and ground state.", "The gap in r²SCAN+U may be too narrow, but a U on Mo or W can also open a gap in a crystal that is really a metal.", "r²SCAN+U can choose the wrong magnetic order, or give one to a crystal that really has none.", "With a U, an order of the d orbitals can distort a crystal far more than it really does."], "caution": "Some of these results are doubtful; see the notes after them.", "structure": {"cell": {"a": 19.339, "b": 5.528, "c": 5.706, "beta": 90.16}, "sites": [["Ca", "4a", 0, 0.2342, 0], ["Ca", "4a", 0.1889, 0.2415, 0.8916], ["Ca", "4a", 0.3114, 0.2576, 0.3885], ["Mo", "4a", 0.1005, 0.2522, 0.4461], ["Mo", "4a", 0.3992, 0.2481, 0.9427], ["O", "4a", 0.0812, 0.0447, 0.7514], ["O", "4a", 0.1186, 0.4552, 0.1451], ["O", "4a", 0.1999, 0.164, 0.4788], ["O", "4a", 0.3001, 0.3379, 0.9808], ["O", "4a", 0.38, 0.0535, 0.6549], ["O", "4a", 0.4205, 0.4451, 0.2356], ["O", "4a", 0.4997, 0.1581, 0.9169]], "relaxed_in": "r²SCAN+U (U = 2.7 eV on Mo)", "starting_structure": "a calculated one from the Materials Project"}, "values": {"spontaneous_polarisation_μC_per_cm2": 13.0, "switching_barrier_upper_bound_meV_per_atom": 22.6, "polar_well_depth_upper_bound_meV_per_atom": null, "ideal_switching_field_upper_bound_MV_per_cm": null, "its_components_along_the_axes_μC_per_cm2": {"a": 0.2, "c": -12.9}, "quanta_between_branches_μC_per_cm2": {"a": 102, "c": 30.0}, "shifts_along_the_polarisation_Å": {"Ca1": -0.27, "Ca2": 0.58, "Ca3": 0.13, "Mo1": 0.07, "Mo2": 0.02, "O1": -0.48, "O2": 0.54, "O3": -0.37, "O4": 0.06, "O5": 0.05, "O6": 0.0, "O7": 0.2}, "reference_band_gap_eV": 1.47, "reference_energy_above_the_crystal_meV_per_atom": null, "reference_structure": {"space_group": "C2/c", "cell": {"a": 19.362, "b": 5.638, "c": 5.634, "beta": 91.23}, "sites": [["Ca", "4e", 0, 0.2414, 0.25], ["Ca", "8f", 0.1871, 0.2339, 0.2088], ["Mo", "8f", 0.1008, 0.2526, 0.7442], ["O", "4e", 0, 0.6642, 0.25], ["O", "8f", 0.082, 0.0458, 0.0343], ["O", "8f", 0.1177, 0.4512, 0.462], ["O", "8f", 0.1997, 0.1645, 0.7888]]}}, "ground_state": {"method": "r²SCAN+U", "program": "dft", "energy_above_hull_meV_per_atom": 10, "magnetic_order": "antiferromagnetic"}, "notes_on_the_results": {"notes": ["Relaxed with its symmetry held, the reference came out 12.4 meV per atom above the crystal. It is given with its own axes, origin and order of sites.", "The shifts of the crystal's sites run from the reference to the crystal, and are measured from the mean of the O atoms. The largest shift in any direction is 0.75 Å, of O.", "The path has a hump, 48% of the way from the crystal to the reference. It may be far smaller or absent on a better path, and another route could be easier. Without the hump, the barrier would be the reference's own height.", "The ideal field, which is too unsure to be given as a value, came out as at most 75.4 MV/cm, from the path's steepest slope of the energy against the polarisation, with the whole crystal turning over at once. Real crystals switch at far lower fields, by moving the walls between domains, if they don't break down first.", "The path has a gap at every point that was calculated.", "Another reference, in space group C2/c, lies 66.4 meV per atom above the crystal. It gives no polarisation, since its band edges couldn't be found.", "With a U this crystal's electrons have several states, which weren't searched again in the reference. That could therefore lie lower, so its energy, the well's depth and the field aren't given as values. Where a reference slides back into the crystal, it is relaxed again from a symmetric filling of the orbitals, which can leave it tens of meV per atom too high.", "The remaining notes are on the crystal's structure and ground state.", "The crystal's relaxation began in space group Cmc2_1 with 24 atoms in the primitive cell, and didn't keep that symmetry."]}, "run_times": {"this_property": ["r²SCAN+U relaxation, 6 runs (24 atoms, spin-polarised): from 22 s (60 k-points, 2 steps) to 93 s (32 k-points, 15 steps) on 16 vCPUs (AMD EPYC), summing to 5.0 min.", "r²SCAN+U single point (24 atoms, 128 k-points, spin-polarised): 64 s on 16 vCPUs (AMD EPYC).", "r²SCAN+U single point with band energies, 4 runs (24 atoms, 128 k-points, spin-polarised): from 70 s (bands at 21 k-points) to 2.7 min (bands at 232 k-points) on 16 vCPUs (AMD EPYC), summing to 8.0 min.", "r²SCAN+U single point with Berry-phase polarisation, 13 runs (24 atoms, 5×5×5 k-mesh, spin-polarised): 2.8 to 4.6 min each on 16 vCPUs (AMD EPYC), summing to 48 min.", "r²SCAN+U single point with band energies (24 atoms, 128 k-points, bands at 232 k-points, spin-polarised): 5.2 min on 16 vCPUs (AMD EPYC).", "r²SCAN+U single point with band energies (24 atoms, 128 k-points, bands at 232 k-points, spin-polarised): 4.9 min on 32 vCPUs (AMD EPYC).", "Together these used 20 vCPU-hours."]}}